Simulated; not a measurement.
{"formula": "YCoSiN", "space_group": "P4/nmm", "property": "optical response and colour of a metal", "method": {"name": "r²SCAN", "program": "dft", "known_error": "In our tests on 21 metals, its reflectance near 633 nm missed the measured one by 4 percentage points in the median, but by 19 to 28 in copper, TiN and AuAl₂, and in an earlier test by 38 in VN."}, "notes": ["The spectrum is that of independent particles, without local fields or spin–orbit coupling. The free electrons' damping isn't calculated, but taken as 0.1 eV. The transitions between bands are smeared by 0.1 eV, and their lifetimes, which would smooth peaks and dips, are left out.", "A reflectance is a flat surface's at normal incidence, and the colour is that of its mirror reflection in daylight. They and ε are means over polarisations. The film is free-standing and has that mean ε, and the sunlight is AM1.5G. The sphere is far smaller than the wavelength, and a value for a range is a mean over photon energy. The dip is the lowest clear local minimum from 390 to 750 nm, and its place is only rough.", "The lowest plasmon is taken as the first energy at which ε₁ rises through zero with an ε₂ under 2, or under 5 if that zero is sharp. The strongest peak of energy loss can lie far higher. Over 8 eV ε₁ often grazes zero, so the plasmon can be many eV wide, and another zero could have counted. Its energy hasn't been tested against measurement."], "values": {"unscreened_plasma_energy_of_free_electrons_eV": 3.49, "polarisation_of_plasmon_and_onset": "none, as they are those of the mean ε", "lowest_plasmon_eV": 17.95, "interband_onset_eV": null, "reflectance_percent": {"450 nm": 34, "550 nm": 34, "633 nm": 29, "650 nm": 30}, "permittivity_at_633_nm": {"ε1": 6.3, "ε2": 6.7}, "dip_in_reflectance": {"wavelength_nm": 630, "reflectance_percent": 29}, "interband_ε2": {"0.5 eV": 1.2, "0.75 eV": 4.9, "1 eV": 7.4, "1.25 eV": 6.8, "1.5 eV": 8.2, "2 eV": 6.4, "3 eV": 7.7, "5 eV": 7.4}, "colour_CIELAB": {"L*": 64, "a*": -4, "b*": -2, "C*": 4}, "sunlight_absorbed_by_an_opaque_piece_percent": 64, "daylight_through_a_10_nm_film_percent": 45, "width_of_hyperbolic_range_eV": 0.0, "absorption_of_a_small_sphere_in_water_um2_per_um3": {"400 to 700 nm": 13, "700 to 1350 nm": 9.0}, "mean_interband_ε2_from_800_to_2500_nm": 6.1}, "structure": {"origin_choice": 2, "cell": {"a": 3.668, "c": 8.014}, "sites": [["Y", "2c", 0.25, 0.25, 0.341], ["Co", "2a", 0.75, 0.25, 0], ["Si", "2c", 0.25, 0.25, 0.8474], ["N", "2c", 0.25, 0.25, 0.6276]], "relaxed_in": "r²SCAN", "starting_structure": "a calculated one from the Alexandria database"}, "ground_state": {"method": "r²SCAN", "program": "dft", "energy_above_hull_meV_per_atom": 44, "magnetic_order": "none"}, "notes_on_the_results": {"notes": ["The mean ε₁ first rises through zero at 0.89 eV, but with an ε₂ of 9.1 that is too damped to count as a plasmon. The lowest zero that is sharp, or has little loss, is the plasmon at 17.95 eV. By axis, the lowest plasmons are: none under 8 eV (a zero at 1.07 eV is too damped) across c and 0.78 eV along c.", "Up to 8 eV, the mean ε₂ of the transitions between bands has local peaks of 8.3 at 1.5 eV, 9.5 at 2.6 eV, 8.9 at 3.7 eV and 8.0 at 5.3 eV. It is already over 1 at 0.3 eV, the lowest energy that is looked at, so no onset is given. A clear window, in which it stays under 1 just above the plasmon, is looked for only where the plasmon lies under 5 eV.", "At 633 nm, by axis, ε is 6.0 + 5.1i across c and 6.8 + 9.9i along c. Depending on the polarisation, it reflects 26% across c and 36% along c, a contrast of 10 points.", "Between 0.5 and 5 eV, a small sphere of it in water absorbs with its most prominent peak at 1.05 eV, where its cross-section for each volume is 11 μm² per μm³ and ε is −0.64 + 6.8i for the polarisation that absorbs most. By 5 eV that cross-section has risen further, to 35. The sphere's plasmon needs ε₁ near −3.5 and a small ε₂.", "From 0.78 eV to 1.07 eV, ε₁ is negative for one polarisation and positive for another, and that is the widest of several such stretches. But to count as hyperbolic it has to be larger in size than ε₂ in both, and no such range is 0.05 eV wide. Within that stretch it comes nearest at 0.81 eV, where ε is −3.6 + 10i across c and 2.2 + 5.3i along c."]}, "run_times": {"this_property": ["r²SCAN single point with independent-particle optics (8 atoms, 576 k-points, 93 bands, k·p interpolation between the k-points): 56 s on 4 vCPUs (AMD EPYC)."]}}